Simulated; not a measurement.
{"formula": "TlUBr5", "space_group": "C2/c", "property": "band gap", "method": {"name": "HSE06, without phonons or spin–orbit coupling", "program": "dft", "known_error": "We have no test on such magnets, and in our tests on four magnetic dioxides of actinides HSE06 missed the measured gap by 0.3 eV on average."}, "notes": ["Spin–orbit coupling, which is left out, may narrow this gap.", "In our tests on 202 insulators with thallium, it took 0.15 eV off the gap in the median, and up to 1.0.", "Coordinates of k are in the reciprocal axes of the conventional cell.", "The remaining notes are on the crystal's structure and ground state.", "The ground state's moments on uranium are the spins alone, without the orbital moments that spin–orbit coupling brings. The real moments on uranium, and their order, may be quite different, or they may vanish.", "r²SCAN+U can choose the wrong magnetic order, or give one to a crystal that really has none."], "caution": "The crystal's structure or ground state is in some doubt; see the notes after the results.", "structure": {"cell": {"a": 12.552, "b": 8.477, "c": 11.369, "beta": 113.68}, "sites": [["Tl", "4e", 0, 0.475, 0.25], ["U", "4a", 0, 0, 0], ["Br", "4e", 0, 0.0732, 0.25], ["Br", "8f", 0.0929, 0.2976, 1.0104], ["Br", "8f", 0.2162, 0.1257, 0.6238]], "relaxed_in": "r²SCAN+U (U = 1 eV on uranium)", "starting_structure": "a calculated one from the Alexandria database"}, "values": {"band_gap_eV": 3.13, "gap_type": "direct", "valence_top_at": "zone-boundary point k = (1, 0, 0)", "conduction_bottom_at": "zone-boundary point k = (1, 0, 0)", "least_direct_gap_eV": 3.13, "band_gap_with_spin_orbit_eV": null, "sizes_of_the_largest_moments_within_atomic_spheres_μB": {"U": 1.94}}, "ground_state": {"method": "r²SCAN+U", "program": "dft", "energy_above_hull_meV_per_atom": 42, "band_gap_eV": 1.86, "band_gap_with_spin_orbit_eV": 1.67, "magnetic_order": "antiferromagnetic", "kind_of_order_is_decided_in_this_method": false}, "notes_on_the_results": {"notes": ["The conduction bands are as low at the zone-boundary point k = (0.5, 0.5, −0.5), to within 0.01 eV.", "HSE06 with spin–orbit coupling isn't set up here for magnets. The change that the coupling makes in r²SCAN+U would leave a gap of 2.94 eV, but what it does to this partly filled shell there needn't hold in HSE06.", "The remaining notes are on the crystal's structure and ground state.", "The magnetic order is undecided, since the lowest states are too close to rank with confidence.", "The gap depends on the order: in r²SCAN+U and on the same k-points, another state, with a net moment of 2.0 μB per formula unit, has a gap that is 0.15 eV narrower."]}, "run_times": {"this_property": ["HSE06 single point with band energies, 2 runs (14 atoms, 15 k-points, spin-polarised): 27 min (bands at 6 k-points) and 43 min (bands at 9 k-points) on 16 vCPUs (Intel Xeon).", "PBEsol+U single point, 2 runs (14 atoms, 9 k-points, spin-polarised): 14 s to 2.3 min each on 4 vCPUs (Intel Xeon).", "PBEsol+U search for the lowest filling of the orbitals (14 atoms, 9 k-points, spin-polarised, light settings): 2.9 min on 4 vCPUs (Intel Xeon).", "Together these used 19 vCPU-hours."]}}